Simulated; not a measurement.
{"formula": "Sr2CaRhO6", "space_group": "P2_1/c", "property": "lattice thermal conductivity", "of": {"temperature_K": 300}, "method": {"name": "the phonons' Boltzmann equation with three-phonon, four-phonon and isotope scattering but none by spins, and wave-like tunnelling between branches, on forces from r²SCAN", "program": "The DFT code, phono3py 4.13 and FourPhonon 1.3, with our own scripts for the force constants", "known_error": "In our test of r²SCAN near 300 K on 44 crystals that are bonded in three dimensions, it lay typically 13% above single crystals' measured values and 50% above polycrystals', and one in ten was off by a factor of 2. None of those was a metal or a magnet, or held hydrogen."}, "notes": ["The crystal is taken as perfectly ordered, and any mixing of its elements on one kind of site, as in a solid solution, would usually lower the conductivity, and greatly if their masses differ widely.", "The conductivity is a mean over directions, for the perfect lattice as it is at 0 K, whether or not that survives to this temperature.", "The force constants were fitted to the forces in 70 randomly displaced supercells, with Born charges found by perturbation theory with PBEsol+U, on the crystal as relaxed in that, with a U of 3.5 eV on Rh.", "The forces are those of the antiferromagnetic state that was calculated, at 0 K. Heat that the spins carry is left out, and so is their scattering of phonons. That scattering would lower the lattice's part, above all where the spins are disordered. In our test at 300 K, MnF₂, MnO and MnTe, and NiO and Fe₂O₃ with a U, came out at 0.7 to 1.4 times their measured conductivities, but Cr₂O₃ at 3.4 times.", "The strongest bonds set the cubic forces' share, which says little of a loosely held atom.", "The carriers' medians are weighted by the heat that each mode carries, and that of the free path needn't be the product of the other two. These medians follow whichever modes still carry the heat, so more scattering can raise them.", "Branches are counted from the lowest at each wavevector.", "The phonons' mesh has 315 wavevectors, and a listed mode's share of the heat is that of all its equivalent wavevectors together. The modes nearest Γ also stand for the longer waves that the mesh misses, so their shares, and those of the lowest frequencies, depend on the mesh.", "Tunnelling between branches is in the conductivity, and is left out of the shares of the heat and of the medians.", "An element's sites are numbered in the order in which the structure lists them.", "The heat capacity and the diffusivity too are the vibrations' alone.", "Wavevectors q are in the reciprocal axes of the conventional cell.", "The remaining notes are on the crystal's structure and ground state.", "r²SCAN can choose the wrong magnetic order, or give one to a crystal that really has none."], "caution": "The crystal's structure or ground state is in some doubt; see the notes after the results.", "structure": {"cell": {"a": 5.735, "b": 5.843, "c": 9.931, "beta": 124.85}, "sites": [["Sr", "4e", 0.26, 0.045, 0.75], ["Ca", "2a", 0, 0, 0], ["Rh", "2d", 0.5, 0, 0.5], ["O", "4e", 0.1938, 0.0223, 0.2718], ["O", "4e", 0.2701, 0.6895, 0.0391], ["O", "4e", 0.3582, 0.2306, 0.0441]], "relaxed_in": "r²SCAN", "starting_structure": "a calculated one from the Alexandria database"}, "values": {"conductivity_W_per_m_K": 2.4, "conductivity_by_axis_W_per_m_K": {"a": 2.3, "b": 2.2, "c": 2.6}, "principal_conductivities_W_per_m_K": [2.2, 2.3, 2.7], "isotopically_pure_conductivity_W_per_m_K": 2.4, "conductivity_in_100_nm_grains_W_per_m_K": 1.9, "conductivity_by_axis_within_one_100_nm_grain_W_per_m_K": {"a": 1.8, "b": 1.8, "c": 2.0}, "frequency_below_which_heat_is_carried_in_100_nm_grains_cm-1": {"50%": 65, "90%": 227}, "percent_of_heat_by_the_lowest_three_branches_in_100_nm_grains": 66, "lattice_thermal_diffusivity_mm2_per_s": 0.97, "isochoric_heat_capacity_MJ_per_m3_K": 2.47, "heat_carriers": {"median_free_path_nm": 28, "median_speed_km_per_s": 3.0, "median_lifetime_ps": 7.1, "percent_of_heat_capacity_that_carries_half_the_heat": 0.43}, "frequency_below_which_heat_is_carried_cm-1": {"50%": 53, "90%": 157}, "percent_of_heat_by_frequency_cm-1": {"0 to 50": 45, "50 to 100": 36, "100 to 150": 8, "150 to 200": 4, "200 to 250": 1, "250 to 300": 2, "over 300": 5}, "percent_of_heat_by_branch": {"1": 23, "2": 24, "3": 27, "4": 3, "5": 2, "6": 1, "7 to 60": 20}, "modes_that_carry_the_most_heat": [{"branch": 3, "at": "q = (1/9, 0, −1/5)", "equivalent_wavevectors": 2, "frequency_cm-1": 45, "speed_km_per_s": 5.9, "lifetime_ps": 17, "percent_of_heat": 4.7}, {"branch": 3, "at": "q = (0, 0, 1/5)", "equivalent_wavevectors": 2, "frequency_cm-1": 53, "speed_km_per_s": 6.0, "lifetime_ps": 14, "percent_of_heat": 4.3}, {"branch": 3, "at": "q = (1/9, 0, 0)", "equivalent_wavevectors": 2, "frequency_cm-1": 46, "speed_km_per_s": 5.6, "lifetime_ps": 14, "percent_of_heat": 3.6}, {"branch": 3, "at": "q = (1/9, 1/7, −1/5)", "equivalent_wavevectors": 4, "frequency_cm-1": 66, "speed_km_per_s": 5.1, "lifetime_ps": 8.3, "percent_of_heat": 3.3}, {"branch": 3, "at": "q = (0, 1/7, 1/5)", "equivalent_wavevectors": 4, "frequency_cm-1": 69, "speed_km_per_s": 5.2, "lifetime_ps": 7.1, "percent_of_heat": 2.9}, {"branch": 1, "at": "q = (0, 1/7, 0)", "equivalent_wavevectors": 2, "frequency_cm-1": 27, "speed_km_per_s": 3.3, "lifetime_ps": 25, "percent_of_heat": 2.6}, {"branch": 3, "at": "q = (0, 1/7, 0)", "equivalent_wavevectors": 2, "frequency_cm-1": 46, "speed_km_per_s": 5.1, "lifetime_ps": 9.8, "percent_of_heat": 2.5}, {"branch": 2, "at": "q = (0, 1/7, 0)", "equivalent_wavevectors": 2, "frequency_cm-1": 30, "speed_km_per_s": 3.5, "lifetime_ps": 20, "percent_of_heat": 2.4}], "heat_capacity_weighted_anharmonic_linewidth_percent_of_frequency": 3.4, "cubic_forces_at_classical_thermal_displacements_percent_of_harmonic": 17, "four_phonon_percent_of_heat_carrying_phonons_scattering": 8, "tunnelling_percent_of_conductivity": 15}, "ground_state": {"method": "r²SCAN", "program": "dft", "energy_above_hull_meV_per_atom": 0, "magnetic_order": "antiferromagnetic"}, "notes_on_the_results": {"notes": ["The direction of the lowest principal value lies along b.", "The conductivity would be 8% higher without four-phonon scattering, and 1% lower in the relaxation-time approximation.", "Our own correction for the longest sound waves, which phono3py's mesh samples poorly, gives 17% of the conductivity.", "The grains' walls are taken to scatter every phonon. The conductivity in grains includes 0.37 W/(m K) of tunnelling, which was calculated again with the walls' scattering added to the modes' widths. The values by axis within one grain include tunnelling.", "Tunnelling isn't calculated again for the mean values without four-phonon scattering and with one isotope of each element, but is held at 0.37 W/(m K).", "By the fitted force constants, the lowest optical mode at Γ is 82 cm⁻¹, with 70% of its kinetic energy on Sr, 14% on O and 13% on Rh; and the lowest mode of the waves that double the cell, at q = (1/2, 0, 0), is 55 cm⁻¹, with 51% of its kinetic energy on Sr and 40% on O (22% on O1). A mode can be low because its atoms are heavy, so these shares needn't show which atom is held most loosely.", "A separate calculation of its harmonic spectrum, by frozen waves, found no imaginary mode at its own wavevectors.", "The remaining notes are on the crystal's structure and ground state.", "Without a U, the gap in r²SCAN of a compound with moments on an open d shell can be several times too narrow.", "The ground state leaves out spin–orbit coupling, which is strong on Rh, and can change or remove the moments, and with them the order and any gap."]}, "run_times": {"this_property": ["Drawing of randomly displaced supercells: 2 s on 4 vCPUs (AMD EPYC).", "r²SCAN single point, 74 runs (spin-polarised): from 20 s (60 atoms, 2×2×2 k-mesh) to 3.1 min (100 atoms, 12 k-points) on 16 vCPUs (Intel Xeon), summing to 66 min.", "PBEsol+U single point, 12 runs (20 atoms, spin-polarised): from 16 s (24 k-points, light settings) to 30 s (36 k-points) on 4 vCPUs (Intel Xeon), summing to 4.7 min.", "PBEsol+U single point, 2 runs (20 atoms, spin-polarised): 24 s (150 k-points) and 36 s (192 k-points) on 16 vCPUs (Intel Xeon).", "PBEsol+U search for the lowest filling of the orbitals, 2 runs (20 atoms, spin-polarised, light settings): 13 s (8 k-points) and 18 s (12 k-points) on 4 vCPUs (Intel Xeon).", "PBEsol+U relaxation (20 atoms, 72 k-points, spin-polarised, 5 steps): 28 s on 16 vCPUs (Intel Xeon).", "PBEsol+U single point with band energies, 3 runs (20 atoms, 150 k-points, spin-polarised): from 25 s (bands at 15 k-points) to 51 s (bands at 261 k-points) on 16 vCPUs (Intel Xeon), summing to 1.7 min.", "PBEsol+U DFPT permittivity and Born charges with their ground state (20 atoms, 150 k-points, further k-points of its own for the field's response, spin-polarised): 15 min on 16 vCPUs (Intel Xeon).", "phono3py and FourPhonon, phonon Boltzmann transport with three-phonon scattering and randomly sampled four-phonon processes, after a fit of force constants to given forces (20 atoms, 315 three-phonon q-points): 4.7 min on 16 vCPUs (AMD EPYC).", "Together these used 24 vCPU-hours."]}}